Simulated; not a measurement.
{"formula": "Ba2Pt6GaSi", "space_group": "R-3m", "property": "optical response and colour of a metal", "method": {"name": "r²SCAN", "program": "dft", "known_error": "In our tests on 21 metals, its reflectance near 633 nm missed the measured one by 4 percentage points in the median, but by 19 to 28 in copper, TiN and AuAl₂, and in an earlier test by 38 in VN."}, "notes": ["The spectrum is that of independent particles, without local fields or spin–orbit coupling. The free electrons' damping isn't calculated, but taken as 0.1 eV. The transitions between bands are smeared by 0.1 eV, and their lifetimes, which would smooth peaks and dips, are left out.", "A reflectance is a flat surface's at normal incidence, and the colour is that of its mirror reflection in daylight. They and ε are means over polarisations. The film is free-standing and has that mean ε, and the sunlight is AM1.5G. The sphere is far smaller than the wavelength, and a value for a range is a mean over photon energy. The dip is the lowest clear local minimum from 390 to 750 nm, and its place is only rough.", "The lowest plasmon is taken as the first energy at which ε₁ rises through zero with an ε₂ under 2, or under 5 if that zero is sharp. The strongest peak of energy loss can lie far higher. Over 8 eV ε₁ often grazes zero, so the plasmon can be many eV wide, and another zero could have counted. Its energy hasn't been tested against measurement."], "structure": {"cell": {"a": 6.633, "c": 16.818}, "sites": [["Ba", "6c", 0, 0, 0.2919], ["Pt", "18h", 0.1361, 0.8639, 0.12], ["Ga", "3a", 0, 0, 0], ["Si", "3b", 0, 0, 0.5]], "relaxed_in": "r²SCAN", "starting_structure": "a calculated one from the Alexandria database"}, "values": {"unscreened_plasma_energy_of_free_electrons_eV": 3.22, "least_unscreened_plasma_energy_over_polarisations_eV": 1.69, "polarisation_of_plasmon_and_onset": "across c", "lowest_plasmon_eV": 11.3, "interband_onset_eV": null, "reflectance_percent": {"450 nm": 52, "550 nm": 49, "633 nm": 51, "650 nm": 51}, "permittivity_at_633_nm": {"ε1": 2.5, "ε2": 18}, "dip_in_reflectance": {"wavelength_nm": 520, "reflectance_percent": 48}, "interband_ε2": {"0.5 eV": 51, "0.75 eV": 35, "1 eV": 25, "1.25 eV": 17, "1.5 eV": 20, "2 eV": 18, "3 eV": 12, "5 eV": 5.3}, "colour_CIELAB": {"L*": 76, "a*": 2, "b*": -3, "C*": 3}, "sunlight_absorbed_by_an_opaque_piece_percent": 46, "daylight_through_a_10_nm_film_percent": 27, "width_of_hyperbolic_range_eV": 0.0, "absorption_of_a_small_sphere_in_water_um2_per_um3": {"400 to 700 nm": 16, "700 to 1350 nm": 5.7}, "mean_interband_ε2_from_800_to_2500_nm": 27}, "ground_state": {"method": "r²SCAN", "program": "dft", "energy_above_hull_meV_per_atom": 32, "magnetic_order": "none"}, "notes_on_the_results": {"notes": ["The free electrons' plasma energy is 3.22 eV (3.8 across c and 1.7 along c). The plasmon is given for light polarised across c, where the crystal conducts best. That polarisation's ε₁ first rises through zero at 1.70 eV, but with an ε₂ of 17 that is too damped to count as a plasmon. The lowest zero that is sharp, or has little loss, is the plasmon at 11.30 eV.", "For light polarised across c, the ε₂ of the transitions between bands is already over 1 at 0.3 eV, the lowest energy that is looked at, so no onset is given. A clear window, in which it stays under 1 just above the plasmon, is looked for only where the plasmon lies under 5 eV.", "At 633 nm, by axis, ε is −0.13 + 18i across c and 7.6 + 18i along c. Depending on the polarisation, it reflects 53% across c and 47% along c, a contrast of 6 points.", "The absorption of a small sphere of it in water has no strong, clear peak between 0.5 and 5 eV, but rises to 73 μm² per μm³ by 5 eV. The sphere's plasmon needs ε₁ near −3.5 and a small ε₂.", "From 1.92 eV to 3.72 eV, ε₁ is negative for one polarisation and positive for another, and that is the widest of several such stretches. But to count as hyperbolic it has to be larger in size than ε₂ in both, and no such range is 0.05 eV wide. Within that stretch it comes nearest at 2.74 eV, where ε is −4.9 + 14i across c and 5.4 + 16i along c."]}, "run_times": {"this_property": ["r²SCAN single point with independent-particle optics (10 atoms, 7×7×7 k-mesh, 175 bands, k·p interpolation between the k-points): 2.0 min on 4 vCPUs (AMD EPYC)."]}}